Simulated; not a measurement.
{"formula": "WGe2", "space_group": "Pnma", "property": "electron–phonon coupling and superconductivity", "method": {"name": "Harmonic phonons and their coupling to the electrons by linear response in PBEsol, with spin–orbit coupling, and then the isotropic Eliashberg equations, with an assumed μ* of 0.13, the conventional value (arXiv:cond-mat/9604124), which we take at the phonons' root mean square energy", "program": "dft", "known_error": "In our tests on 11 heavy superconductors it gave 0.4 to 3.4 times the measured transition temperatures, and typically 0.8 times."}, "notes": ["The mesh of phonons stands for a supercell 13 Å wide. The electrons' smearing of 0.4 eV, with which the phonons were calculated, can hide a weak charge-density wave. For the sums over the Fermi surface, the phonons and their coupling were interpolated onto a much denser mesh.", "A transition temperature of zero means that none was found down to 0.1 K.", "It's in PBEsol since we don't run r²SCAN's linear response with spin–orbit coupling."], "caution": "Some of these results are doubtful; see the notes after them.", "values": {"electron_phonon_coupling_lambda": 0.1, "lambda_by_the_element_that_moves": {"W": 0.04, "Ge": 0.06}, "three_lowest_branches_share_of_lambda_percent": 13, "most_strongly_coupled_share_of_the_zone_that_gives_half_of_lambda_percent": 14, "superconducting_temperature_K": 0.0, "superconducting_temperature_at_other_mu_star_K": {"0.10": 0, "0.16": 0}, "superconducting_temperature_anisotropic_K": 0.0, "sommerfeld_coefficient_with_phonon_enhancement_mJ_per_K2_per_mol_of_formula_units": 1.1, "states_of_both_spins_at_fermi_level_per_eV_per_atom": 0.15, "plasma_energy_eV": 1.5, "root_mean_square_fermi_speed_1e6_m_per_s": 0.31, "coupling_weighted_logarithmic_mean_phonon_energy_meV": 20, "coupling_weighted_root_mean_square_phonon_energy_meV": 23, "lambda_times_mean_square_phonon_energy_meV2": 54, "phonon_energy_below_which_half_of_lambda_lies_meV": 23, "highest_phonon_energy_meV": 36}, "structure": {"cell": {"a": 6.377, "b": 3.466, "c": 8.539}, "sites": [["W", "4c", 0.2486, 0.25, 0.1706], ["Ge", "4c", 0.0645, 0.25, 0.8685], ["Ge", "4c", 0.1337, 0.25, 0.4598]], "relaxed_in": "r²SCAN", "starting_structure": "a calculated one from the Materials Project"}, "ground_state": {"method": "r²SCAN", "program": "dft", "energy_above_hull_meV_per_atom": 69, "magnetic_order": "none"}, "notes_on_the_results": {"notes": ["The values aren't for the structure given, but for the one to which it relaxes again in PBEsol without spin–orbit coupling, where its volume is 1.1% smaller.", "The density of states is averaged over much less than 0.1 eV, and a mean over that range differs from it.", "With an eighth of the points on the mesh for the Fermi surface, λ comes out 2% higher. The full mesh's density of states is within 3% of the converged one. The phonons' own mesh wasn't refined. At q = (0, 0, 0.5), q = (0, 0.5, 0.5), q = (0.5, 0, 0) and q = (0.5, 0.5, 0) in the reciprocal axes of the cell that is given, where a distortion would double the primitive cell, the phonons are merely interpolated, so an instability there could be missed.", "The remaining notes are on the crystal's structure and ground state.", "Learned potentials relaxed some other structures of this formula and put them higher, and DFT didn't calculate them, so one may still be lower."]}, "run_times": {"this_property": ["PBEsol single point, 2 runs (12 atoms): 3 s (60 k-points) and 18 s (490 k-points) on 4 vCPUs.", "PBEsol relaxation (12 atoms, 192 k-points, 7 steps): 28 s on 4 vCPUs (Intel Xeon 6975P-C).", "PBEsol+SOC DFPT electron–phonon coupling with its ground state, Boltzmann resistivity and Eliashberg equations (12 atoms, 216 k-points, 8-point q-mesh, 4,096-point fine k- and q-mesh): 3.2 h on 60 vCPUs (Intel Xeon).", "Together these used 192 vCPU-hours."]}}